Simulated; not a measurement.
{"material": "amorphous SiO₂/largely crystalline HfO₂ with an oxide layer of 75% Sn and 25% Al", "family": "dipole layers between amorphous silica and largely crystalline hafnia", "design": {"dopant": "Sn", "codopant": "Al", "share": 25}, "added_cations_1e14_per_cm2": {"Al": 1.81, "Sn": 5.44}, "method": "Learned potentials made this structure. NEP89 quenched the two films, and PET-MAD relaxed them, and then, with every mass set to 25 u, melted the middle of the stack at 5000 K, held it at 3200 K for 4.5 ps, cooled it to 1400 K in 9 ps and then to 100 K, and relaxed it. r²SCAN at 500 eV (PAW, Γ point, dipole correction) then relaxed it for up to 12 steps, towards 0.12 eV/Å. Atoms tagged 0 stayed where the potentials put them, and those tagged 2 moved as one body. The undoped stacks' and crystalline oxides' values were calculated beforehand in the DFT code, with the same PAW files. A threshold shift is the vacuum step of a blank, which is the same stack with a layer of HfO₂, less this stack's.", "check_against_measurements": "This method missed its check: for six elements, differences between mean shifts were 0.32 V off, where 0.25 was allowed and predicting no change gives 0.44. That supports a large change's direction, and not its size. The other quantities are unchecked. Measured with Al alone, in other stacks: +40 mV for each 10¹⁴/cm² (Suarez-Segovia et al., IEEE Electron Device Letters), and +0.12 V for 0.56 nm of its oxide (Zheng et al., IEEE Transactions on Electron Devices, 2022). No measured shift was compared for Sn.", "limits": "There is no silicon channel, gate metal or fixed charge, and the layer was put at the interface by hand. The potentials have no explicit long-range electrostatics. PET-MAD's energies favour large dipoles more than r²SCAN's do, so it probably exaggerates differences between layers. The slab's free faces can set its gap. The melt's height is fixed by an assumed volume for each oxide, which the added thickness mostly repeats.", "note": "This is one small glass. Its step scatters from glass to glass by 0.6 to 1.2 V, depending on the layer, so only the mean of many is a prediction. A state's shares are as the DFT code divides it among the atoms, and another division would give other shares.", "zero_of_the_shifts": "The blank only adds HfO₂ to HfO₂, which should shift nothing, yet its vacuum step lies 0.26 ± 0.05 V from that of the stack with no layer, for an unknown cause. So the zero of these shifts is unsure by about that much, and those from the blank were mostly more negative than the measured ones.", "threshold_shift_of_all_cells_V": {"mean": 0.015, "standard_error": 0.067, "cells": 117, "mean_from_the_stack_with_no_layer": 0.282}, "r2SCAN": {"vacuum_step_hafnia_less_silica_eV": -1.319, "slab_gap_eV": 2.711, "highest_filled_state_shares": {"O": 0.96, "Si": 0.01, "Hf": 0.01, "Sn": 0.02, "Al": 0.0}, "lowest_empty_state_shares": {"O": 0.57, "Si": 0.08, "Hf": 0.01, "Sn": 0.34, "Al": 0.01}, "threshold_shift_V": -0.299, "largest_force_left_eV_per_angstrom": 0.055, "dopants": {"Al": {"effective_coordination_number": 3.97, "oxygen_bond_angstrom": 1.766, "share_of_its_oxygens_on_Si": 0.25, "share_of_its_oxygens_on_Hf": 0.62}, "Sn": {"effective_coordination_number": 4.6, "oxygen_bond_angstrom": 2.002, "share_of_its_oxygens_on_Si": 0.65, "share_of_its_oxygens_on_Hf": 0.31}}, "Si_O_Si_bridges": 37, "oxygens_on_one_Si": 22, "O_O_bonds": 0}, "structure_from_the_learned_potentials": {"cell_angstrom": [10.5, 10.5, 29.0], "elements": "O O O O Si O Si O O O O O Si O O Si Si Si O Si Si O O O Si O Si O O Si O O O Si O O O O O Si Si O O Si O O O O O Si Si O O O O O O Si Si O Si O O O Si Si O O Si O O Si O O Hf Hf O O O O O O O O O Hf Hf O Hf O Hf Hf Hf Hf O O Hf O Hf O O O O O O O O Hf Hf O Hf Hf Hf O O O Hf O O O O O O Hf O Hf O O O O O O Hf Hf O O O Hf O O O O Hf Hf Sn O O O O O O Al O O Sn O Sn Sn O O O Sn O O O Sn Al", "tags": "10110000110111101011100100001110110111110001000101110100000011100101001011211212112221121211122221221211121222221122222121121111121221211112221211111111111111111111111", "positions_angstrom": [[2.917, 8.143, 10.206], [8.443, 6.073, 7.789], [4.254, 6.948, 13.19], [0.895, 1.483, 13.96], [9.724, 2.888, 8.27], [2.887, 0.908, 7.975], [4.263, 3.494, 6.943], [10.034, 6.24, 5.779], [0.544, 8.969, 10.208], [0.02, 9.627, 13.918], [4.219, 4.968, 6.276], [8.392, 5.692, 10.554], [3.749, 1.777, 9.168], [6.635, 6.132, 12.451], [1.733, 7.83, 12.514], [7.697, 0.242, 5.8], [1.351, 10.466, 13.487], [8.454, 5.959, 6.156], [9.088, 2.055, 12.607], [1.788, 8.786, 11.238], [1.525, 5.868, 16.099], [3.634, 6.554, 8.138], [2.22, 6.694, 5.973], [0.713, 3.696, 11.948], [1.938, 1.7, 6.888], [7.77, 4.581, 5.566], [6.352, 8.117, 6.06], [4.83, 7.526, 5.915], [7.222, 4.062, 9.002], [3.658, 3.892, 14.883], [4.859, 4.87, 15.382], [3.028, 2.708, 6.187], [8.908, 8.764, 8.851], [8.509, 5.073, 9.05], [8.655, 2.882, 7.083], [8.951, 1.96, 9.453], [7.489, 0.252, 14.516], [1.764, 10.317, 11.904], [2.992, 2.1, 10.58], [10.003, 3.328, 12.877], [7.491, 9.409, 8.443], [9.236, 10.458, 5.357], [0.541, 7.594, 7.874], [0.264, 2.09, 15.359], [6.641, 9.567, 5.328], [3.904, 3.24, 8.535], [10.012, 4.357, 8.905], [6.849, 9.806, 9.858], [6.643, 8.289, 7.643], [3.516, 6.671, 9.778], [5.354, 7.116, 12.054], [2.617, 9.986, 14.346], [7.672, 0.173, 7.434], [8.882, 4.674, 12.905], [0.144, 10.117, 7.641], [0.609, 8.67, 5.473], [5.844, 3.1, 6.772], [0.024, 8.908, 8.722], [0.727, 7.261, 6.274], [7.322, 1.73, 5.248], [7.618, 5.043, 11.817], [4.968, 6.612, 10.545], [2.679, 5.394, 10.392], [1.306, 0.767, 5.716], [0.179, 10.134, 6.011], [6.876, 9.729, 11.468], [0.671, 2.4, 7.689], [5.721, 8.716, 11.974], [3.73, 6.478, 6.54], [7.495, 7.1, 5.514], [5.322, 1.371, 9.403], [7.357, 3.101, 6.154], [5.296, 5.345, 20.028], [2.896, 3.559, 18.159], [7.482, 7.119, 23.324], [1.363, 3.463, 19.62], [10.441, 5.397, 16.347], [8.63, 1.869, 23.752], [4.646, 0.138, 17.938], [8.956, 3.62, 21.939], [7.538, 1.731, 19.992], [9.917, 0.08, 18.361], [3.379, 5.366, 23.749], [0.982, 3.616, 21.746], [0.943, 8.868, 23.704], [1.131, 10.431, 19.466], [6.103, 0.261, 19.447], [8.631, 8.867, 23.752], [6.31, 3.442, 19.676], [6.23, 3.621, 21.739], [8.755, 8.986, 14.138], [9.02, 1.985, 18.623], [1.202, 6.996, 19.629], [7.482, 3.619, 23.325], [3.385, 8.873, 23.748], [6.189, 8.87, 23.693], [4.821, 8.871, 22.219], [2.243, 6.253, 17.52], [10.073, 8.87, 22.23], [3.384, 1.87, 23.748], [7.886, 6.775, 18.67], [3.701, 3.619, 21.931], [6.965, 3.113, 14.819], [5.072, 9.005, 20.146], [2.366, 8.632, 19.365], [3.706, 7.12, 21.939], [5.55, 3.976, 17.812], [4.821, 1.871, 22.218], [7.485, 0.118, 23.325], [0.94, 1.871, 23.707], [10.073, 1.87, 22.231], [2.235, 3.618, 23.329], [3.089, 1.654, 17.361], [2.241, 1.614, 19.412], [8.954, 7.122, 21.934], [6.185, 5.37, 23.696], [2.235, 7.119, 23.329], [6.232, 7.118, 21.737], [0.984, 7.122, 21.745], [2.48, 5.359, 19.894], [3.705, 0.122, 21.932], [10.331, 8.751, 20.094], [2.087, 10.316, 17.555], [2.24, 0.119, 23.33], [10.365, 7.189, 18.093], [6.201, 7.385, 19.634], [10.434, 3.529, 18.216], [10.354, 1.876, 20.156], [5.003, 1.938, 20.046], [0.937, 5.374, 23.697], [8.558, 9.246, 16.33], [8.627, 5.372, 23.748], [4.818, 5.369, 22.221], [3.901, 5.275, 18.38], [6.189, 1.872, 23.692], [7.826, 4.95, 16.439], [10.307, 5.395, 20.034], [9.291, 5.332, 18.192], [7.319, 1.006, 17.67], [8.958, 0.119, 21.939], [0.983, 0.118, 21.749], [6.232, 0.118, 21.739], [9.051, 8.699, 18.304], [10.069, 5.372, 22.224], [2.91, 8.015, 14.208], [9.382, 1.612, 16.068], [7.394, 9.138, 19.314], [4.738, 7.21, 18.263], [6.618, 0.889, 11.74], [6.947, 3.522, 11.674], [8.194, 9.295, 12.249], [8.04, 0.455, 16.197], [8.701, 7.063, 14.318], [1.378, 2.119, 16.452], [2.627, 3.796, 11.518], [1.394, 7.092, 15.099], [3.577, 8.891, 17.666], [7.259, 1.902, 13.354], [3.561, 3.684, 13.244], [10.23, 3.522, 14.53], [8.064, 3.884, 18.88], [9.022, 5.278, 14.925], [3.924, 2.487, 15.683], [2.276, 4.626, 15.377], [3.96, 8.175, 15.897], [7.015, 2.291, 9.939], [6.233, 4.105, 16.134]]}, "structure_after_r2SCAN": {"cell_angstrom": [10.5, 10.5, 29.0], "elements": "O O O O Si O Si O O O O O Si O O Si Si Si O Si Si O O O Si O Si O O Si O O O Si O O O O O Si Si O O Si O O O O O Si Si O O O O O O Si Si O Si O O O Si Si O O Si O O Si O O Hf Hf O O O O O O O O O Hf Hf O Hf O Hf Hf Hf Hf O O Hf O Hf O O O O O O O O Hf Hf O Hf Hf Hf O O O Hf O O O O O O Hf O Hf O O O O O O Hf Hf O O O Hf O O O O Hf Hf Sn O O O O O O Al O O Sn O Sn Sn O O O Sn O O O Sn Al", "tags": "10110000110111101011100100001110110111110001000101110100000011100101001011211212112221121211122221221211121222221122222121121111121221211112221211111111111111111111111", "positions_angstrom": [[3.109, 8.255, 10.068], [8.443, 6.073, 7.789], [4.394, 6.934, 13.054], [1.31, 1.698, 13.623], [9.724, 2.888, 8.27], [2.887, 0.908, 7.975], [4.263, 3.494, 6.943], [10.034, 6.24, 5.779], [0.635, 8.944, 10.172], [0.371, 9.878, 13.66], [4.219, 4.968, 6.276], [8.43, 5.755, 10.493], [3.792, 1.759, 9.143], [6.792, 6.122, 12.449], [1.966, 7.975, 12.398], [7.697, 0.242, 5.8], [1.716, 10.659, 13.19], [8.454, 5.959, 6.156], [9.367, 2.095, 12.448], [1.974, 8.864, 11.082], [1.992, 6.024, 15.851], [3.634, 6.554, 8.138], [2.22, 6.694, 5.973], [0.926, 3.817, 11.704], [1.938, 1.7, 6.888], [7.77, 4.581, 5.566], [6.352, 8.117, 6.06], [4.83, 7.526, 5.915], [7.228, 4.067, 8.998], [4.118, 4.067, 14.629], [5.302, 5.045, 15.172], [3.028, 2.708, 6.187], [8.911, 8.783, 8.884], [8.517, 5.077, 9.031], [8.655, 2.882, 7.083], [8.966, 1.944, 9.432], [7.864, 0.32, 14.328], [2.054, 10.425, 11.611], [3.128, 2.111, 10.587], [10.268, 3.381, 12.67], [7.491, 9.409, 8.443], [9.236, 10.458, 5.357], [0.541, 7.594, 7.874], [0.724, 2.228, 15.081], [6.641, 9.567, 5.328], [3.904, 3.24, 8.535], [10.012, 4.357, 8.905], [6.805, 9.785, 9.831], [6.643, 8.289, 7.643], [3.692, 6.759, 9.749], [5.559, 7.133, 12.0], [2.996, 10.194, 14.032], [7.672, 0.173, 7.434], [9.106, 4.689, 12.743], [0.144, 10.117, 7.641], [0.609, 8.67, 5.473], [5.844, 3.1, 6.772], [0.024, 8.908, 8.722], [0.727, 7.261, 6.274], [7.322, 1.73, 5.248], [7.765, 5.05, 11.776], [5.183, 6.731, 10.454], [2.874, 5.518, 10.412], [1.306, 0.767, 5.716], [0.179, 10.134, 6.011], [7.029, 9.761, 11.423], [0.671, 2.4, 7.689], [5.95, 8.73, 12.054], [3.73, 6.478, 6.54], [7.495, 7.1, 5.514], [5.375, 1.366, 9.309], [7.357, 3.101, 6.154], [5.861, 5.465, 19.703], [3.409, 3.692, 17.808], [8.065, 7.232, 22.989], [1.916, 3.594, 19.285], [10.928, 5.498, 16.076], [9.213, 1.982, 23.417], [5.201, 0.265, 17.612], [9.539, 3.733, 21.604], [8.113, 1.856, 19.702], [10.465, 0.188, 18.035], [3.962, 5.478, 23.415], [1.565, 3.729, 21.411], [1.526, 8.981, 23.37], [1.676, 10.567, 19.143], [6.679, 0.372, 19.131], [9.214, 8.98, 23.417], [6.865, 3.548, 19.36], [6.813, 3.734, 21.405], [9.162, 9.1, 13.885], [9.569, 2.091, 18.318], [1.77, 7.112, 19.301], [8.065, 3.732, 22.991], [3.968, 8.986, 23.414], [6.772, 8.983, 23.358], [5.404, 8.984, 21.884], [2.764, 6.361, 17.248], [10.656, 8.982, 21.895], [3.967, 1.982, 23.413], [8.44, 6.889, 18.369], [4.284, 3.732, 21.596], [7.358, 3.164, 14.676], [5.623, 9.116, 19.794], [2.933, 8.747, 19.065], [4.289, 7.233, 21.604], [6.061, 4.074, 17.524], [5.404, 1.984, 21.884], [8.068, 0.231, 22.99], [1.523, 1.984, 23.372], [10.656, 1.983, 21.896], [2.818, 3.731, 22.994], [3.608, 1.77, 17.039], [2.804, 1.743, 19.073], [9.537, 7.235, 21.599], [6.768, 5.483, 23.361], [2.818, 7.232, 22.995], [6.815, 7.231, 21.403], [1.567, 7.235, 21.41], [3.052, 5.473, 19.591], [4.288, 0.235, 21.597], [10.905, 8.868, 19.763], [2.63, 10.426, 17.262], [2.822, 0.232, 22.996], [10.911, 7.3, 17.786], [6.755, 7.491, 19.308], [10.978, 3.636, 17.897], [10.935, 1.973, 19.818], [5.572, 2.044, 19.715], [1.52, 5.486, 23.362], [9.064, 9.33, 16.047], [9.21, 5.485, 23.414], [5.401, 5.482, 21.886], [4.446, 5.386, 18.068], [6.772, 1.985, 23.358], [8.272, 5.153, 16.13], [10.877, 5.501, 19.707], [9.824, 5.441, 17.909], [7.844, 1.081, 17.415], [9.54, 0.232, 21.605], [1.566, 0.231, 21.415], [6.815, 0.231, 21.404], [9.607, 8.806, 18.008], [10.652, 5.485, 21.89], [3.232, 8.217, 14.013], [9.862, 1.707, 15.793], [7.959, 9.233, 19.031], [5.296, 7.317, 17.914], [6.775, 0.924, 11.665], [7.113, 3.524, 11.634], [8.441, 9.385, 12.046], [8.538, 0.538, 15.944], [9.236, 7.174, 13.954], [1.876, 2.21, 16.129], [2.865, 3.867, 11.422], [1.769, 7.328, 14.978], [4.151, 9.026, 17.403], [7.542, 1.96, 13.21], [4.016, 3.827, 12.997], [10.62, 3.651, 14.291], [8.594, 3.979, 18.512], [9.512, 5.439, 14.668], [4.396, 2.642, 15.373], [2.72, 4.818, 15.052], [4.428, 8.397, 15.589], [7.046, 2.279, 9.887], [6.705, 4.273, 15.873]]}, "run_times": ["melt and quench of 2 cells with the learned potential PET-MAD, 64 runs (167 atoms): 3,048 to 6,376 s each on 4 vCPUs (AMD EPYC, Intel Xeon).", "r²SCAN relaxation, 128 runs (167 atoms): 121 to 1,069 s each on 16 vCPUs (AMD EPYC, Intel Xeon).", "HSE06 single point, 2 runs (167 atoms): 649 to 962 s each on 16 vCPUs (Intel Xeon)."]}